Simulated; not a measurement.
{"formula": "Ti3TaRu2", "space_group": "P4/mmm", "property": "plasma frequency and Fermi velocity", "method": {"name": "r²SCAN", "program": "The DFT code and BoltzTraP2 26.3.1", "known_error": "In our tests on 28 metals, its plasma frequencies missed the measured ones by 13% in the median and were mostly too high, most of all in the magnets Fe and FeSn, at 1.7 and 2.6 times the measured."}, "notes": ["BoltzTraP2 interpolated the bands from 216 irreducible k-points. The sums over the Fermi surface are at 300 K, without spin–orbit coupling. The plasma frequency is Drude's, unscreened. All electrons are taken to have one mean free path λ, which isn't calculated. Correlations that make electrons heavier are left out."], "structure": {"cell": {"a": 3.071, "c": 9.799}, "sites": [["Ti", "1a", 0, 0, 0], ["Ti", "2g", 0, 0, 0.3111], ["Ta", "1d", 0.5, 0.5, 0.5], ["Ru", "2h", 0.5, 0.5, 0.1567]], "relaxed_in": "r²SCAN", "starting_structure": "a calculated one from the Alexandria database"}, "values": {"plasma_frequency_eV": 4.61, "rms_fermi_velocity_1e5_m_per_s": 4.25, "resistivity_times_mean_free_path_1e-16_ohm_m2": 10.6, "lowest_plasma_frequency_eV": 3.51, "highest_plasma_frequency_eV": 5.08, "resistivity_times_mean_free_path_along_best_axis_1e-16_ohm_m2": 8.79, "resistivity_times_mean_free_path_along_worst_axis_1e-16_ohm_m2": 18.3}, "ground_state": {"method": "r²SCAN", "program": "dft", "energy_above_hull_meV_per_atom": 28, "magnetic_order": "none"}, "notes_on_the_results": {"notes": ["The plasma frequency is 5.08 eV in the ab plane and 3.51 along c, with a root mean square of 4.61. On their own k-mesh, these sums have 0.69 states per eV and atom at the Fermi level.", "The resistivity times λ is 8.79 × 10⁻¹⁶ Ω m² in the ab plane and 18.3 along c, with a harmonic mean of 10.6."]}, "run_times": {"this_property": ["r²SCAN single point with band energies, 3 runs (6 atoms, 486 k-points): from 11 s (bands at 90 k-points) to 19 s (bands at 320 k-points) on 4 vCPUs (AMD EPYC), summing to 46 s.", "BoltzTraP2, band interpolation and Boltzmann transport, 2 runs (6 atoms, 5 bands): 5 s (90 irreducible k-points) and 5 s (216 irreducible k-points) on 4 vCPUs (Intel Xeon).", "Together these used 3.7 vCPU-minutes."]}}